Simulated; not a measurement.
{"formula": "RuBi4Cl2", "space_group": "I4/m", "property": "orbital make-up of the electronic states", "method": {"name": "r²SCAN+rVV10, with Löwdin's projections of the states", "program": "our DFT code", "known_error": "In our tests on 61 crystals, our DFT code and VASP agreed within 0.05 eV on a centre and 1 point on a share nine times in ten, but another choice of orbitals often changes a share by 10 to 60% of itself, and typically moves a centre by 0.1 eV, or by 0.3 for an early metal's d and 0.7 for a metal's p."}, "notes": ["Our DFT code projects the states on free atoms' orbitals, made orthogonal by Löwdin's method, and our own script averages over energy, so counts and shares are approximate.", "A shell's centre is the mean energy of the middle 80% of its filled states, over all its element's atoms, and its marks are the means around their 10% and 90% points. Its count includes its share of the bonds, so a formally empty shell has one too.", "Energies are from the valence-band top, and states are counted down to −12 eV, or −17 for Bi 6s, Bi 6p and Cl 3p. A shell may have gaps between its marks, so its centre is a mean and needn't be a level. Weight in a distant band can pull a mark far out, and the centre too.", "The shares of the highest filled and the lowest empty state are means over any states that are degenerate with them. Those within 0.3 eV can differ, since a flatter band nearby can outweigh that state.", "The rest of the states lies in shells that aren't named, such as most elements' outer s, or in no orbital, as between the atoms. Most metals' empty p shells aren't projected on, so their neighbours' counts and shares take in part of that weight.", "These states are calculated without spin–orbit coupling, which would split Bi 6p, and could mix or swap the make-up of the band edges.", "The remaining notes are on the crystal's structure and ground state.", "The ground state's two gaps alone don't show whether spin–orbit coupling has inverted the bands.", "Without spin–orbit coupling, the gap in r²SCAN+rVV10 of a compound of Pb, Bi or Po can be far wider than the real one, as it is in PbTe and Bi₂Te₃."], "caution": "The crystal's structure or ground state is in some doubt; see the notes after the results.", "values": {"filled_shells": {"Ru 4d": {"electrons_per_atom": 7.5, "centre_eV": -1.95, "lower_mark_eV": -4.2, "upper_mark_eV": -0.7}, "Bi 6s": {"electrons_per_atom": 1.9, "centre_eV": -10.39, "lower_mark_eV": -12.1, "upper_mark_eV": -5.1}, "Bi 6p": {"electrons_per_atom": 2.8, "centre_eV": -2.64, "lower_mark_eV": null, "upper_mark_eV": -0.7}, "Cl 3p": {"electrons_per_atom": 5.5, "centre_eV": -3.35, "lower_mark_eV": -4.8, "upper_mark_eV": -1.9}}, "shares_within_0.3_eV_of_the_valence_band_top_percent": {"Ru 4d": 54, "Bi 6p": 39, "Bi 6s": 1, "Cl 3p": 1, "the rest": 3}, "shares_within_0.3_eV_of_the_conduction_band_bottom_percent": {"Bi 6p": 67, "Ru 4d": 17, "Cl 3p": 9, "Bi 6s": 2, "the rest": 4}, "shares_of_the_highest_filled_state_percent": {"Ru 4d": 76, "Bi 6p": 20, "Cl 3p": 1, "the rest": 4}, "shares_of_the_lowest_empty_state_percent": {"Bi 6p": 69, "Ru 4d": 15, "Cl 3p": 10, "Bi 6s": 2, "the rest": 4}}, "structure": {"cell": {"a": 11.086, "c": 6.759}, "sites": [["Ru", "4e", 0, 0, 0.209], ["Bi", "8h", 0.1133, 0.1821, 0], ["Bi", "8h", 0.3116, 0.4604, 0], ["Cl", "8h", 0.0803, 0.6519, 0]], "relaxed_in": "r²SCAN+rVV10", "starting_structure": "a calculated one, made by putting other elements into a structure from the Materials Project or the Crystallography Open Database and relaxing it with the learned potential PET-OMat"}, "ground_state": {"method": "r²SCAN+rVV10", "program": "our DFT code", "energy_above_hull_meV_per_atom": 6, "magnetic_order": "none"}, "notes_on_the_results": {"notes": ["Part of Bi 6p lies far down, among the s bands, which pull its lower mark down to −6.8 eV, so that isn't given as a value.", "The remaining notes are on the crystal's structure and ground state.", "The crystal's relaxation moved far from the starting structure.", "The crystal's strongest bonds, judged by their lengths, formed chains before its relaxation, and now form a three-dimensional network.", "The crystal lies 6 meV per atom above another structure of this formula, one built by analogy with a form of RuBi₄I₂, in space group P-1."]}, "run_times": {"this_property": ["Our DFT code, r²SCAN+rVV10 single point with density of states (14 atoms, 5×5×5 k-mesh, 10×10×10 k-mesh for the density of states): 35 s on 16 vCPUs (AMD EPYC)."]}}